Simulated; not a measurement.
{"formula": "CaY3", "space_group": "P-6m2", "property": "relaxed structure and formation energy", "method": {"name": "r²SCAN", "program": "dft", "known_error": "On alloys and other crystals with few anions or none in our tests, it missed measured formation enthalpies by 0.05 eV per atom and volumes by 1.5% on average. Its competing phases and elements may have used any of our builds. Put on one zero, their energies agreed within 0.13 meV per atom in nine of ten, but about one magnetic run in fifty ended in another state."}, "notes": ["A learned potential took the relaxation's first steps, and DFT finished it. No distortion of lower symmetry was looked for, except any that an order of spins or orbitals brings, so the crystal may be unstable against one.", "The hull is built from a list of measured and predicted phases of these elements, in the same method. Most of those were relaxed by a learned potential and then loosely by DFT, which in a few left the potential's cell as it was.", "In our tests the cohesive energies of 22 transition metals missed by 0.4 eV per atom on average, and a compound carries its elements' errors in proportion.", "The states at the Fermi level are averaged over about 0.1 eV.", "A label such as Y1 counts that element's sites, in the structure's order.", "The formation energy is relative to fcc Ca and hcp Y (ferromagnetic in r²SCAN, unlike the real metal; the moments lower that metal by about 40 meV per Y atom).", "Our list of phases has no other structure of this formula, so none was compared.", "r²SCAN can give a metal moments that are too large, or that the real one lacks, and can choose the wrong order."], "caution": "Some of these results are doubtful; see the notes after them.", "structure": {"cell": {"a": 3.678, "c": 12.05}, "sites": [["Ca", "1a", 0, 0, 0], ["Y", "1b", 0, 0, 0.5], ["Y", "2h", "1/3", "2/3", 0.2625]], "relaxed_in": "r²SCAN", "before_relaxation": {"source": "a calculated one from the Alexandria database", "space_group": "P-6m2", "cell": {"a": 3.664, "c": 11.865}, "sites": [["Ca", "1a", 0, 0, 0], ["Y", "1b", 0, 0, 0.5], ["Y", "2h", "1/3", "2/3", 0.2637]]}}, "values": {"formation_energy_eV_per_atom": 0.039, "energy_above_hull_meV_per_atom": 39, "cohesive_energy_eV_per_atom": 3.57, "band_gap_eV": 0.0, "states_at_fermi_level_per_eV_per_atom": 0.72, "unenhanced_sommerfeld_coefficient_mJ_per_K2_per_mol_of_atoms": 1.7, "density_g_per_cm3": 3.61, "volume_Å3_per_atom": 35.3, "magnetic_order": "ferrimagnetic", "kind_of_order_is_decided_in_this_method": false, "net_moment_μB_per_formula_unit": 0.24, "dimensions_of_bonding": 3, "is_polar": false, "nearest_neighbours_Å": {"Y–Y": 3.56, "Ca–Ca": 3.68}, "neighbours": {"Ca": "6 Ca at 3.68 Å and 6 Y at 3.81 Å [anticuboctahedron]", "Y1": "12 Y (6 at 3.56 and 6 at 3.68 Å) [anticuboctahedron]", "Y2": "9 Y (3 at 3.56 and 6 at 3.68 Å) and 3 Ca at 3.81 Å [anticuboctahedron]"}, "lowest_mixture_of_other_formulas": [{"formula": "Y", "share_of_atoms": 0.75}, {"formula": "Ca", "share_of_atoms": 0.25}], "energy_above_that_mixture_meV_per_atom": 39}, "notes_on_the_results": {"notes": ["The relaxed crystal is itself among the listed phases, one from Alexandria.", "The magnetic order is undecided, since most of the net moment is that of Y spins, alone or in chains or layers, on which the other spins' couplings largely cancel, and no order was obtained that differs only in that these alternate."]}, "run_times": {"relaxation_and_ground_state": ["The learned potential PET-MAD, first guess at the structure, which DFT may not use (4 atoms): 16 s on 4 vCPUs (AMD EPYC).", "r²SCAN single point, 11 runs: from 10 s (4 atoms, 484 k-points, light settings) to 86 s (8 atoms, 216 k-points, spin-polarised, light settings) on 4 vCPUs, summing to 5.8 min.", "r²SCAN single point, 3 runs (spin-polarised, light settings): from 6 s (4 atoms, 484 k-points) to 30 s (16 atoms, 144 k-points) on 16 vCPUs (AMD EPYC), summing to 59 s.", "r²SCAN relaxation, 2 runs (4 atoms, spin-polarised): 29 s (300 k-points, 5 steps) and 30 s (400 k-points, 6 steps) on 4 vCPUs (Intel Xeon 6975P-C).", "r²SCAN relaxation, 2 runs (4 atoms, spin-polarised): 23 s (1,944 k-points, 2 steps) and 61 s (1,800 k-points, 5 steps) on 16 vCPUs (AMD EPYC).", "r²SCAN single point, 2 runs (spin-polarised, light settings): 75 s (4 atoms, 484 k-points) and 1.8 min (8 atoms, 242 k-points) on 4 vCPUs (AMD EPYC).", "r²SCAN single point with band energies (4 atoms, 1,800 k-points, bands at 182 k-points, spin-polarised): 44 s on 16 vCPUs (AMD EPYC).", "Together these used 90 vCPU-minutes."]}}